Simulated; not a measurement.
{"formula": "Au2HfIn", "space_group": "P4/mmm", "property": "orbital make-up of the electronic states", "method": {"name": "r²SCAN, with Löwdin's projections of the states", "program": "our DFT code", "known_error": "In our tests on 61 crystals, our DFT code and VASP agreed within 0.05 eV on a centre and 1 point on a share nine times in ten, but another choice of orbitals often changes a share by 10 to 60% of itself, and typically moves a centre by 0.1 eV, or by 0.3 for an early metal's d and 0.7 for a metal's p."}, "notes": ["Our DFT code projects the states on free atoms' orbitals, made orthogonal by Löwdin's method, and our own script averages over energy, so counts and shares are approximate.", "A shell's centre is the mean energy of the middle 80% of its filled states, over all its element's atoms, and its marks are the means around their 10% and 90% points. Its count includes its share of the bonds, so a formally empty shell has one too.", "Energies are from the Fermi level, and states are counted down to −12 eV, or −17 for Hf 5d, In 5s and In 5p. A shell may have gaps between its marks, so its centre is a mean and needn't be a level. Weight in a distant band can pull a mark far out, and the centre too.", "Densities of states are of both spins, and are converged to about 5%, except beside narrow peaks and in dips. Those at the Fermi level are averaged over about 0.1 eV, so beside a steep edge they take in its tail.", "The rest of the states lies in shells that aren't named, such as most elements' outer s, or in no orbital, as between the atoms. Most metals' empty p shells aren't projected on, so their neighbours' counts and shares take in part of that weight.", "These states are calculated without spin–orbit coupling, which would split Au 5d, Hf 5d and In 5p.", "The remaining notes are on the crystal's structure and ground state.", "r²SCAN can give a metal moments that are too large, or that the real one lacks, and can choose the wrong order."], "caution": "The crystal's structure or ground state is in some doubt; see the notes after the results.", "structure": {"cell": {"a": 3.229, "c": 7.52}, "sites": [["Au", "2g", 0, 0, 0.2397], ["Hf", "1c", 0.5, 0.5, 0], ["In", "1d", 0.5, 0.5, 0.5]], "relaxed_in": "r²SCAN", "starting_structure": "a calculated one from the Alexandria database"}, "values": {"filled_shells": {"Au 5d": {"electrons_per_atom": 9.6, "centre_eV": -5.3, "lower_mark_eV": -6.4, "upper_mark_eV": -3.8}, "Hf 5d": {"electrons_per_atom": 3.1, "centre_eV": -2.89, "lower_mark_eV": -6.3, "upper_mark_eV": -0.3}, "In 5s": {"electrons_per_atom": 1.2, "centre_eV": -5.91, "lower_mark_eV": -9.5, "upper_mark_eV": -1.4}, "In 5p": {"electrons_per_atom": 2.3, "centre_eV": -4.04, "lower_mark_eV": -8.1, "upper_mark_eV": -0.6}}, "states_at_the_fermi_level_per_eV_per_atom": 0.42, "mean_states_per_eV_per_atom_in_ranges_from_the_fermi_level": {"−1.5 to 0 eV": 0.44, "−0.3 to 0 eV": 0.43, "0 to 0.3 eV": 0.41, "0 to 1.5 eV": 0.44}, "shares_at_the_fermi_level_percent": {"Hf 5d": 49, "In 5p": 18, "Au 5d": 12, "In 5s": 8, "the rest": 13}, "states_at_the_fermi_level_per_eV_per_atom_of_its_element": {"Au 5d": 0.097, "Hf 5d": 0.82, "In 5s": 0.14, "In 5p": 0.31}}, "ground_state": {"method": "r²SCAN", "program": "our DFT code", "energy_above_hull_meV_per_atom": 120, "magnetic_order": "antiferromagnetic", "kind_of_order_is_decided_in_this_method": false}, "notes_on_the_results": {"notes": ["Within 1.5 eV of the Fermi level the density of states, per eV and atom and averaged over about 0.1 eV, is highest (0.55) at −0.40 eV. Within 1.5 eV of the Fermi level it is lowest (0.33) at +1.30 eV.", "The remaining notes are on the crystal's structure and ground state.", "Another structure of this formula, one from the Materials Project in space group Fm-3m, lies 54 meV per atom below the crystal.", "The magnetic order is undecided, since the lowest states are too close to rank with confidence."]}, "run_times": {"this_property": ["Our DFT code, r²SCAN single point with density of states, 2 runs (8 atoms, 363 k-points, 2,000-point k-mesh for the density of states, spin-polarised): 56 to 66 s each on 16 vCPUs (Intel Xeon)."]}}